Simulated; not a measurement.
{"formula": "C6H4N10S2Zn", "space_group": "C2/c", "property": "phonon spectrum", "method": {"name": "harmonic phonons by finite displacements in r²SCAN+rVV10", "program": "The DFT code for the forces and phonopy 4.13 for the interpolation, with our own scripts for the force constants and sums", "known_error": "In our tests of r²SCAN on insulators without moments, the highest optical frequency at Γ, without any longitudinal shift, was typically 1.3% from the measured one (91 crystals) and the entropy at 298 K 1.2% (62), with nine in ten within about 6 and 4%, but one soft polar mode was 30% too low."}, "notes": ["The force constants are from frozen waves at 6 distinct wavevectors, on a superlattice that is at least 11 Å across.", "The LO–TO splitting is from Born charges and ε∞ found by perturbation theory with r²SCAN.", "The optical frequencies at Γ are without the shift of the longitudinal modes.", "The sums over the modes are given whether or not the crystal survives to each temperature, and leave out anharmonicity and thermal expansion.", "An instability between the calculated wavevectors could be missed, as could a weak one to a uniform strain.", "The Debye temperature is that of a Debye spectrum with the same mean frequency, and can lie far from the usual one, which rests on the sound waves.", "Wavevectors q are in the reciprocal axes of the conventional cell.", "The remaining notes are on the crystal's structure and ground state.", "The gap in r²SCAN+rVV10 is typically 20 to 30% too narrow, by our tests."], "caution": "Some of these results are doubtful; see the notes after them.", "values": {"has_imaginary_modes": null, "highest_frequency_cm-1": 3267, "optical_frequencies_at_gamma_cm-1": [33, 36, 37, 57, 60, 66, 79, 79, 81, 87, 88, 94, 99, 103, 105, 111, 116, 119, 128, 130, 132, 133, 139, 145, 145, 160, 164, 169, 172, 175, 181, 190, 192, 197, 203, 205, 214, 220, 226, 280, 281, 301, 308, 314, 319, 323, 345, 372, 384, 433, 434, 472, 472, 477, 477, 484, 485, 492, 492, 563, 570, 623, 624, 646, 646, 677, 678, 678, 681, 712, 717, 847, 847, 851, 851, 891, 892, 894, 894, 915, 915, 916, 917, 921, 923, 959, 964, 971, 978, 1019, 1020, 1024, 1024, 1048, 1054, 1068, 1073, 1185, 1187, 1195, 1201, 1209, 1213, 1216, 1216, 1339, 1339, 1347, 1348, 1373, 1373, 1381, 1383, 1497, 1500, 1510, 1517, 1525, 1527, 1530, 1533, 1563, 1567, 2114, 2126, 2132, 2135, 3200, 3200, 3200, 3200, 3264, 3264, 3265, 3266], "highest_longitudinal_frequency_at_gamma_cm-1": 3267, "frequencies_at_zone_boundary_cm-1": {"q = (0, 0, 1/2)": [7, 7, 29, 29, 47, 47, 54, 54, 66, 66, 81, 81, 89, 89, 96, 96, 103, 103, 114, 114, 120, 120, 131, 131, 137, 137, 144, 144, 163, 163, 172, 172, 179, 179, 190, 190, 200, 200, 210, 210, 223, 223, 280, 280, 306, 306, 316, 316, 339, 339, 378, 378, 434, 434, 472, 472, 478, 478, 484, 484, 492, 492, 570, 570, 623, 623, 646, 646, 677, 677, 680, 680, 716, 716, 847, 847, 851, 851, 891, 891, 894, 894, 916, 916, 916, 916, 922, 922, 961, 961, 975, 975, 1020, 1020, 1024, 1024, 1056, 1056, 1071, 1071, 1186, 1186, 1201, 1201, 1212, 1212, 1216, 1216, 1339, 1339, 1347, 1347, 1373, 1373, 1384, 1384, 1498, 1498, 1516, 1516, 1527, 1527, 1531, 1531, 1565, 1565, 2128, 2128, 2134, 2134, 3200, 3200, 3200, 3200, 3264, 3264, 3266, 3266], "q = (1/2, 1/2, 1/2)": [30, 40, 45, 47, 56, 58, 65, 66, 66, 73, 77, 80, 86, 87, 92, 94, 97, 102, 106, 107, 119, 123, 123, 128, 128, 134, 143, 152, 165, 165, 167, 174, 174, 187, 187, 197, 202, 205, 205, 214, 222, 229, 279, 285, 299, 310, 315, 319, 325, 330, 377, 380, 435, 437, 473, 473, 475, 475, 484, 485, 491, 492, 565, 566, 624, 626, 648, 649, 675, 676, 678, 680, 711, 713, 846, 846, 850, 850, 892, 892, 894, 895, 916, 916, 916, 916, 923, 924, 962, 962, 973, 974, 1020, 1021, 1023, 1024, 1048, 1049, 1072, 1074, 1185, 1186, 1192, 1194, 1212, 1213, 1215, 1215, 1340, 1340, 1347, 1349, 1374, 1374, 1380, 1381, 1498, 1499, 1510, 1516, 1522, 1525, 1528, 1532, 1565, 1565, 2121, 2122, 2141, 2141, 3200, 3200, 3201, 3201, 3264, 3264, 3264, 3266], "q = (1/2, 1/2, 0)": [30, 41, 44, 50, 52, 58, 61, 68, 73, 73, 77, 80, 81, 88, 91, 93, 95, 104, 107, 111, 116, 119, 124, 127, 130, 132, 147, 148, 164, 167, 168, 173, 176, 181, 194, 196, 201, 203, 209, 211, 222, 228, 281, 282, 305, 306, 316, 318, 328, 328, 378, 379, 436, 436, 473, 473, 475, 476, 484, 485, 491, 492, 565, 565, 624, 626, 648, 649, 675, 675, 679, 679, 712, 712, 846, 846, 850, 851, 892, 892, 894, 895, 915, 916, 916, 917, 923, 923, 962, 962, 973, 974, 1020, 1020, 1023, 1024, 1048, 1049, 1072, 1075, 1185, 1186, 1193, 1194, 1212, 1213, 1214, 1216, 1340, 1340, 1348, 1348, 1374, 1374, 1381, 1381, 1498, 1499, 1513, 1514, 1522, 1524, 1530, 1530, 1565, 1565, 2118, 2130, 2133, 2145, 3200, 3200, 3201, 3201, 3264, 3264, 3264, 3266], "q = (1, 0, 1/2)": [39, 39, 57, 57, 69, 69, 76, 76, 79, 79, 82, 82, 87, 87, 92, 92, 98, 98, 104, 104, 111, 111, 127, 127, 138, 138, 143, 143, 161, 161, 165, 165, 179, 179, 192, 192, 203, 203, 210, 210, 227, 227, 280, 280, 308, 308, 316, 316, 327, 327, 378, 378, 435, 435, 472, 472, 477, 477, 485, 485, 492, 492, 565, 565, 626, 626, 650, 650, 676, 676, 681, 681, 712, 712, 846, 846, 849, 849, 892, 892, 894, 894, 917, 917, 917, 917, 923, 923, 960, 960, 975, 975, 1020, 1020, 1023, 1023, 1050, 1050, 1070, 1070, 1185, 1185, 1194, 1194, 1211, 1211, 1216, 1216, 1340, 1340, 1348, 1348, 1374, 1374, 1381, 1381, 1498, 1498, 1514, 1514, 1523, 1523, 1531, 1531, 1565, 1565, 2118, 2118, 2135, 2135, 3200, 3200, 3201, 3201, 3264, 3264, 3265, 3265], "q = (1, 0, 0)": [40, 52, 52, 59, 61, 70, 74, 74, 78, 81, 82, 83, 83, 83, 97, 97, 98, 99, 103, 103, 108, 111, 123, 131, 136, 137, 144, 146, 157, 158, 168, 172, 174, 182, 187, 192, 203, 207, 211, 211, 223, 229, 274, 286, 300, 314, 314, 323, 324, 327, 372, 383, 434, 437, 472, 472, 477, 477, 484, 485, 492, 492, 563, 568, 625, 627, 649, 651, 675, 676, 680, 682, 711, 712, 846, 847, 849, 850, 891, 892, 894, 894, 916, 917, 917, 917, 922, 923, 958, 964, 970, 978, 1019, 1021, 1023, 1024, 1049, 1050, 1068, 1073, 1183, 1187, 1192, 1195, 1209, 1214, 1216, 1217, 1339, 1340, 1347, 1348, 1373, 1374, 1380, 1381, 1496, 1500, 1512, 1516, 1518, 1528, 1529, 1532, 1563, 1567, 2117, 2119, 2133, 2137, 3200, 3200, 3201, 3201, 3264, 3264, 3265, 3265]}, "dispersion_cm-1": {"(ζ, 0, 0)": {"ζ = 0": [0, 0, 0, 33, 36, 37, 57, 60, 65, 79, 80, 81, 87, 88, 94, 99, 103, "…", 3201, 3264, 3264, 3266, 3266], "ζ = 1/2*": [10, 27, 39, 45, 54, 57, 66, 67, 74, 76, 77, 77, 85, 92, 95, "…", 3201, 3264, 3264, 3265, 3266], "ζ = 1": [40, 52, 52, 59, 61, 70, 74, 75, 78, 81, 82, 83, 83, 83, 97, 97, "…", 3201, 3201, 3264, 3264, 3265, 3265]}, "(0, ζ, 0)": {"ζ = 0": [0, 0, 0, 33, 36, 37, 57, 60, 65, 79, 80, 81, 87, 88, 94, 99, 103, "…", 3202, 3264, 3264, 3265, 3267], "ζ = 1/2*": [41, 46, 47, 51, 52, 57, 61, 62, 66, 69, 77, 80, 81, 85, 92, "…", 3201, 3264, 3264, 3265, 3266], "ζ = 1": [40, 52, 52, 59, 61, 70, 74, 75, 78, 81, 82, 83, 83, 83, 97, 97, "…", 3201, 3201, 3264, 3264, 3265, 3265]}, "(0, 0, ζ)": {"ζ = 0": [0, 0, 0, 33, 36, 37, 57, 60, 65, 79, 80, 81, 87, 88, 94, 99, 103, "…", 3200, 3200, 3264, 3264, 3266, 3266], "ζ = 1/4*": [5, 6, 26, 29, 35, 42, 57, 57, 65, 75, 81, 82, 84, 91, 95, "…", 3200, 3200, 3200, 3264, 3264, 3266, 3266], "ζ = 1/2": [7, 7, 29, 29, 47, 47, 54, 54, 66, 66, 81, 81, 89, 89, 96, 96, 103, 103, 114, 114, 120, 120, 131, 131, 137, 137, 144, 144, 163, 163, "…", 2134, 2134, 3200, 3200, 3200, 3200, 3264, 3264, 3266, 3266]}}, "density_of_states": {"bin_width_cm-1": 200, "percent_of_modes": [26, 11, 9, 7, 13, 9, 9, 7, 0, 0, 3, 0, 0, 0, 0, 1, 5]}, "mean_frequency_cm-1": 839, "mean_frequency_by_element_cm-1": {"Zn": 184, "C": 847, "N": 702, "H": 1643, "S": 222}, "debye_temperature_of_the_mean_frequency_K": 1610, "widest_gap_cm-1": 1046, "branch_groups": [{"branches": 42, "range_cm-1": [0, 229], "kinetic_energy_percent": {"N": 47, "S": 21, "C": 19, "Zn": 10}}, {"branches": 2, "range_cm-1": [274, 288], "kinetic_energy_percent": {"S": 38, "Zn": 26, "N": 20, "C": 16}}, {"branches": 6, "range_cm-1": [299, 345], "kinetic_energy_percent": {"N": 50, "Zn": 20, "C": 16, "S": 11}}, {"branches": 2, "range_cm-1": [372, 384], "kinetic_energy_percent": {"N": 50, "C": 41}}, {"branches": 2, "range_cm-1": [433, 437], "kinetic_energy_percent": {"N": 72, "C": 23}}, {"branches": 8, "range_cm-1": [471, 492], "kinetic_energy_percent": {"C": 74, "N": 20}}, {"branches": 2, "range_cm-1": [563, 570], "kinetic_energy_percent": {"N": 67, "C": 25}}, {"branches": 2, "range_cm-1": [623, 627], "kinetic_energy_percent": {"N": 44, "C": 33, "H": 23}}, {"branches": 2, "range_cm-1": [646, 651], "kinetic_energy_percent": {"N": 57, "C": 23, "H": 20}}, {"branches": 4, "range_cm-1": [675, 682], "kinetic_energy_percent": {"N": 72, "C": 22}}, {"branches": 2, "range_cm-1": [711, 717], "kinetic_energy_percent": {"N": 84, "C": 12}}, {"branches": 4, "range_cm-1": [846, 851], "kinetic_energy_percent": {"H": 73, "C": 24}}, {"branches": 4, "range_cm-1": [889, 898], "kinetic_energy_percent": {"N": 42, "S": 34, "C": 23}}, {"branches": 6, "range_cm-1": [915, 924], "kinetic_energy_percent": {"H": 54, "N": 26, "C": 20}}, {"branches": 2, "range_cm-1": [958, 964], "kinetic_energy_percent": {"N": 75, "C": 19}}, {"branches": 2, "range_cm-1": [970, 978], "kinetic_energy_percent": {"N": 72, "C": 21}}, {"branches": 4, "range_cm-1": [1019, 1025], "kinetic_energy_percent": {"N": 81, "H": 11}}, {"branches": 2, "range_cm-1": [1048, 1059], "kinetic_energy_percent": {"C": 56, "H": 38}}, {"branches": 2, "range_cm-1": [1068, 1075], "kinetic_energy_percent": {"C": 55, "H": 33, "N": 13}}, {"branches": 8, "range_cm-1": [1183, 1217], "kinetic_energy_percent": {"H": 52, "N": 36, "C": 12}}, {"branches": 2, "range_cm-1": [1339, 1340], "kinetic_energy_percent": {"N": 56, "C": 39}}, {"branches": 2, "range_cm-1": [1347, 1349], "kinetic_energy_percent": {"N": 62, "C": 28}}, {"branches": 2, "range_cm-1": [1373, 1374], "kinetic_energy_percent": {"N": 71, "C": 23}}, {"branches": 2, "range_cm-1": [1380, 1384], "kinetic_energy_percent": {"N": 79, "C": 12}}, {"branches": 2, "range_cm-1": [1496, 1500], "kinetic_energy_percent": {"N": 65, "C": 30}}, {"branches": 6, "range_cm-1": [1510, 1533], "kinetic_energy_percent": {"C": 50, "N": 38, "H": 11}}, {"branches": 2, "range_cm-1": [1563, 1567], "kinetic_energy_percent": {"N": 66, "C": 28}}, {"branches": 4, "range_cm-1": [2114, 2154], "kinetic_energy_percent": {"C": 59, "N": 40}}, {"branches": 4, "range_cm-1": [3200, 3202], "kinetic_energy_percent": {"H": 90}}, {"branches": 4, "range_cm-1": [3264, 3267], "kinetic_energy_percent": {"H": 91}}], "zero_point_energy_meV_per_atom": 156.0, "vibrational_free_energy_meV_per_atom": {"50 K": 156, "100 K": 154, "200 K": 145, "298 K": 132, "600 K": 67, "1000 K": -62}, "vibrational_entropy_J_per_K_mol_atoms": {"50 K": 2.0, "100 K": 5.3, "200 K": 10.8, "298 K": 15.2, "600 K": 25.8, "1000 K": 35.8}, "isochoric_heat_capacity_J_per_K_mol_atoms": {"50 K": 3.3, "100 K": 6.3, "200 K": 9.7, "298 K": 12.4, "600 K": 18.0, "1000 K": 21.2}, "isochoric_specific_heat_at_298_K_J_per_g_K": 0.823, "mean_on_site_force_constant_N_per_m": {"Zn": 189, "C": 835, "N": 650, "H": 229, "S": 232}, "rms_displacement_along_one_axis_at_298_K_Å": null, "rms_displacement_along_one_axis_at_0_K_Å": null, "rms_displacement_by_axis_at_298_K_Å": null}, "structure": {"cell": {"a": 11.827, "b": 5.728, "c": 17.767, "beta": 106.96}, "sites": [["Zn", "4e", 0, 0.2337, 0.25], ["C", "8f", 0.0428, 0.0763, 0.6201], ["C", "8f", 0.1518, 0.5098, 0.8852], ["C", "8f", 0.2268, 0.2239, 0.8329], ["N", "8f", 0.0213, 0.0634, 0.1627], ["N", "8f", 0.126, 0.4579, 0.3094], ["N", "8f", 0.1735, 0.3625, 0.7758], ["N", "8f", 0.2158, 0.3089, 0.9027], ["N", "8f", 0.2403, 0.3061, 0.0274], ["H", "8f", 0.1265, 0.3807, 0.4269], ["H", "8f", 0.2255, 0.4346, 0.1711], ["S", "8f", 0.0701, 0.2688, 0.5619]], "relaxed_in": "r²SCAN+rVV10", "starting_structure": "a measured one from the Crystallography Open Database"}, "ground_state": {"method": "r²SCAN+rVV10", "program": "dft", "energy_above_hull_meV_per_atom": 388, "magnetic_order": "none"}, "notes_on_the_results": {"notes": ["No mode is imaginary at the wavevectors that were calculated. Between them the interpolation dips to 13i cm⁻¹ in a few modes, which is probably its own error. Calculated directly at q = (1/3, 0, 0), where it gave 11i, the lowest mode is 15 cm⁻¹.", "The mode of 7 cm⁻¹ at q = (0, 0, 1/2) is within the calculation's noise of zero, and so might be imaginary.", "The zone's boundary is listed only where a wave doubles the cell. The softest mode there has 41% of its kinetic energy on N, 25% on Zn, 20% on C and 13% on S.", "The displacements are unsettled and may be far off, and the sums at 50 to 200 K are less sure than the rest, since they rest on the longest waves, which the interpolation makes too soft.", "The dispersion's lines are in the reciprocal axes of the conventional cell, and run from Γ up to the wave that doubles the primitive cell. A point with * is interpolated, which is least sure for the lowest branches, and can make a real mode imaginary. At ζ = 0 the longitudinal modes have their shift for that direction. Here the interpolation may well make the lowest modes too soft. Only the lowest and the highest modes are listed, and … stands for the rest."]}, "run_times": {"this_property": ["r²SCAN+rVV10 single point, 350 runs: from 12 s (46 atoms, 60 k-points) to 5.2 min (276 atoms, 10 k-points) on 16 vCPUs, summing to 4.9 h.", "r²SCAN DFPT permittivity and Born charges with their ground state (46 atoms, 36 k-points, further k-points of its own for the field's response): 26 s on 16 vCPUs (AMD EPYC).", "phonopy, phonon spectrum and thermal properties from given force constants (46 atoms): 74 s on 4 vCPUs (Intel Xeon).", "phonopy, phonon density of states from given force constants (46 atoms): 17 s on 4 vCPUs (Intel Xeon).", "phonopy, phonon dispersion from given force constants (46 atoms): 3 s on 4 vCPUs (Intel Xeon).", "Together these used 79 vCPU-hours."]}}